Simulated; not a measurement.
{"formula": "WC", "space_group": "P-6m2", "property": "Bader charges", "method": {"name": "r²SCAN, with Bader's analysis of the density", "program": "our DFT code", "known_error": "In our tests on over 100 crystals, our DFT code's and VASP's mean charges of an element differed by 0.01 e in the median, and by about 0.3 e at most, in perchlorates, where our DFT code's match a calculation with all the electrons."}, "notes": ["A Bader charge is not an oxidation state: in a salt it's usually smaller, and in an alloy it also counts how the atoms share the space.", "Our own script averages the atoms' charges, and gives any maximum of the density on a bond between two like atoms of a non-metal or metalloid to those atoms.", "Electrons between the atoms, as in an electride, count as an atom's unless the density has a maximum there.", "The values leave out spin–orbit coupling."], "values": {"mean_charges_e": {"W": 1.48, "C": -1.48}, "mean_basin_volumes_Å3": {"W": 11.4, "C": 9.4}}, "structure": {"cell": {"a": 2.912, "c": 2.836}, "sites": [["W", "1a", 0, 0, 0], ["C", "1d", "1/3", "2/3", 0.5]], "relaxed_in": "r²SCAN", "starting_structure": "a measured one from the Crystallography Open Database"}, "ground_state": {"method": "r²SCAN", "program": "our DFT code", "energy_above_hull_meV_per_atom": 0, "magnetic_order": "none"}, "run_times": {"this_property": ["Our DFT code, r²SCAN single point with Bader charges (2 atoms, 23×23×23 k-mesh): 8 s on 4 vCPUs (AMD EPYC)."]}}